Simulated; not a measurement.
{"formula": "AuAlSe2", "space_group": "Ibam", "property": "point defect", "of": {"defect": "Ni on Al's site"}, "method": {"name": "r²SCAN+rVV10 supercell at one k-point, searched from several starting structures in PBEsol, corrected for its size, and set against HSE06's band edges", "program": "VASP 6.6.1, with our DFT code for the band edges and the permittivity, and pydefect 0.10.1 for the correction", "known_error": "Twenty-nine levels of Ti to Cu, nearly all in tetrahedral semiconductors, were 0.2 eV from measured ones on average, but both in gaps of over 3.5 eV were 0.8 too high; formation energies were 0.5 eV off for Schottky and Frenkel pairs, nearly all in halides, and a like calculation of neutral oxygen vacancies was 0.8 eV off."}, "notes": ["Charges from +1 to −3 were calculated, in a supercell of 48 atoms whose images lie 11.3 Å apart. There, at one mean-value k-point, away from Γ, VASP relaxed 26 defect structures with PBEsol, and then, with r²SCAN+rVV10, the best at each charge that the defect held. A relaxation stops, often at its first step in the second functional, once it is predicted to gain under 4 meV more in the first or 8 meV in the second, and that gain is counted. One that runs out of steps may have up to 50 meV left. The size correction (after Kumagai and Oba) uses a static permittivity of 5.9 to 9.5 by axis.", "The remaining notes are on the crystal's structure and ground state.", "The gap in r²SCAN+rVV10 is typically 20 to 30% too narrow, by our tests.", "With spin–orbit coupling a gap in r²SCAN+rVV10 is usually too narrow, so it needn't be nearer the real one than the gap without."], "caution": "Some of these results are doubtful; see the notes after them.", "structure": {"cell": {"a": 6.598, "b": 9.407, "c": 6.189}, "sites": [["Au", "4c", 0, 0, 0], ["Al", "4b", 0.5, 0, 0.25], ["Se", "8j", 0.1911, 0.3551, 0]], "relaxed_in": "r²SCAN+rVV10", "starting_structure": "a guess, made by putting other elements into another crystal's structure, and relaxing or resizing it with learned potentials"}, "values": {"host_band_gap_eV": 2.03, "stable_charges": [0, -1, -2], "transition_levels": [{"charges": "0/-1", "above_valence_band_eV": 0.01, "below_conduction_band_eV": 2.02}, {"charges": "-1/-2", "above_valence_band_eV": 1.82, "below_conduction_band_eV": 0.21}], "formation_energy_with_fermi_level_at_valence_band_top_eV": {"+1": 1.88, "0": 1.15, "-1": 1.16, "-2": 2.98, "-3": 5.58}, "formation_energy_with_fermi_level_in_mid_gap_eV": 0.14, "growth_for_these_energies": {"favours_the_defect": "most", "chemical_potentials_from_elements_at_0_K_eV": {"Ni": -0.69, "Al": -2.23}, "in_equilibrium_with": ["elemental Au", "solid AuSe from the Materials Project", "solid Al₂Se₃ (structure by analogy)", "solid NiSe₂ from the Materials Project"]}, "unpaired_electrons": {"0": null, "-1": 2, "-2": 1}, "capture_of_a_carrier": {"charge_before": -2, "captures": "hole", "zero_phonon_line_eV": 1.82, "relaxation_energy_eV": 0.26, "mean_phonon_energy_meV": 20, "huang_rhys_factor": null, "classical_barrier_to_nonradiative_capture_eV": 2.33, "emission_peak_if_radiative_eV": 1.56, "emission_width_at_300_K_eV": 0.28}}, "ground_state": {"method": "r²SCAN+rVV10", "program": "our DFT code", "energy_above_hull_meV_per_atom": 1, "magnetic_order": "none"}, "notes_on_the_results": {"notes": ["Aligned by the mean electrostatic potential, HSE06's valence-band top lies 0.30 eV below r²SCAN+rVV10's, and its conduction-band bottom 0.14 eV above r²SCAN+rVV10's, whose gap is 1.60 eV with the supercell's settings. These values leave out spin–orbit coupling, which narrows the ground state's gap by 0.13 eV. Unless it is said below, a deep level stays put while those edges move, so its depth changes by that edge's shift.", "At a charge of −1, with two unpaired electrons and 76% of the atoms' spin on one Ni, it has 4 Se at 2.40 to 2.48 Å, where Al had 4 Se at 2.42 Å, and lies 0.4 Å off the site. At a charge of −2, with one unpaired electron and 87% of the atoms' spin on one Ni, it has 4 Se at 2.39 to 2.72 Å, 1 Au at 2.83 Å and 1 Al at 2.86 Å, where Al had 4 Se at 2.42 Å, and lies 0.6 Å off the site. At a charge of 0, with one unpaired electron and 78% of the atoms' spin on one Ni, it has 4 Se at 2.32 to 2.46 Å, where Al had 4 Se at 2.42 Å, and lies 0.6 Å off the site.", "At a charge of −2 the defect can capture a hole from the valence-band top, which frees 1.82 eV. The atoms then move, by 10.6 amu^½ Å in mass-weighted distance, and give 0.26 eV to phonons, so the emission peaks at 1.56 eV. Of that relaxation, 0.04 eV is the correction for the cell's size, mostly for the ions' polarisation beyond it. The motion and its forces are only those within the cell. By the forces that set off that motion, the phonons' mean energy is 20 meV, and so the Huang–Rhys factor is 13. That makes the band 0.17 eV wide at half its height in the cold, and 0.28 eV at 300 K. The two states' parabolas cross 2.3 eV up, which is the classical barrier to capture without light. Any error in HSE06's gap passes into these energies. Stiff modes rule the phonons' mean energy, and far softer ones the atoms' motion, so that Huang–Rhys factor can't be trusted. This isn't the light of a transition within Ni's own d or f shells, which wasn't calculated. In our tests in GaN, this method's emission peaks were 0.15 to 0.9 eV too low.", "Where Ni has a partly filled d or f shell, its levels are less sure, since r²SCAN misplaces such a shell. The spin isn't settled, since with three unpaired electrons the charge of 0 lies only about 0.06 eV higher than with one. That near the conduction-band bottom, and at so high a charge, (−1/−2) may not lie in the gap at all, given the error of the correction for the cell's size.", "With the Fermi level less than 0.87 eV below the conduction-band bottom its energy is below zero, so it would form until it had pushed the Fermi level back.", "At a charge of +1, where it isn't stable, the last carriers may be the band's own, which only so small a cell holds near the defect. The size correction reaches 2.1 eV, so the energy at a charge of −3 is less sure. The level (0/−1) lies inside r²SCAN's own valence band, and would leave the gap if it moved with that edge to HSE06's. Only the nearest neighbours are listed, so longer bonds may be left out.", "The remaining notes are on the crystal's structure and ground state.", "Only estimates put some other structures of this formula higher, so one may still be lower. They rest partly on a stored DFT result in our DFT code's r²SCAN+D4, shifted by a fit to the scale of our DFT code's r²SCAN+rVV10, and partly on a structure that a learned potential relaxed, and DFT didn't."]}, "run_times": {"this_property": ["Our DFT code, r²SCAN single point, 2 runs (8 atoms): 5 s (48 k-points) and 9 s (192 k-points) on 4 vCPUs (AMD EPYC).", "Our DFT code, r²SCAN single point with band energies, 5 runs (8 atoms, 48 k-points): from 5 s (bands at 7 k-points) to 16 s (bands at 76 k-points) on 4 vCPUs (AMD EPYC), summing to 38 s.", "Our DFT code, HSE06 single point with band energies (8 atoms, 48 k-points, bands at 2 k-points): 20 s on 16 vCPUs (AMD EPYC).", "Our DFT code, r²SCAN single point with band energies (8 atoms, 5×5×5 k-mesh, bands at 4 k-points): 9 s on 4 vCPUs (Intel Xeon).", "Our DFT code, r²SCAN DFPT Γ-point phonons, permittivity and Born charges with their ground state (8 atoms, 72 k-points, further k-points of its own for the field's response): 40 s on 16 vCPUs (Intel Xeon).", "pydefect, finite-size charge corrections, 29 runs: 2 to 4 s each on 4 vCPUs, summing to 93 s.", "Its runs, timed or not, include those on the perfect crystal, and any on an element, but not those behind its hull of competing phases."]}}